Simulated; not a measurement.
{"formula": "LaZnGeO", "space_group": "P4/nmm", "property": "optical response and colour of a metal", "method": {"name": "r²SCAN", "program": "dft", "known_error": "In our tests on 21 metals, its reflectance near 633 nm missed the measured one by 4 percentage points in the median, but by 19 to 28 in copper, TiN and AuAl₂, and in an earlier test by 38 in VN."}, "notes": ["The spectrum is that of independent particles, without local fields or spin–orbit coupling. The free electrons' damping isn't calculated, but taken as 0.1 eV. The transitions between bands are smeared by 0.1 eV, and their lifetimes, which would smooth peaks and dips, are left out.", "A reflectance is a flat surface's at normal incidence, and the colour is that of its mirror reflection in daylight. They and ε are means over polarisations. The film is free-standing and has that mean ε, and the sunlight is AM1.5G. The sphere is far smaller than the wavelength, and a value for a range is a mean over photon energy. The dip is the lowest clear local minimum from 390 to 750 nm, and its place is only rough.", "r²SCAN misplaces the f levels of La, so the transitions from or to them are unreliable.", "The lowest plasmon is taken as the first energy at which ε₁ rises through zero with an ε₂ under 2, or under 5 if that zero is sharp. The strongest peak of energy loss can lie far higher."], "structure": {"origin_choice": 2, "cell": {"a": 4.116, "c": 9.043}, "sites": [["La", "2c", 0.25, 0.25, 0.3671], ["Zn", "2a", 0.75, 0.25, 0], ["Ge", "2c", 0.25, 0.25, 0.8351], ["O", "2b", 0.75, 0.25, 0.5]], "relaxed_in": "r²SCAN", "starting_structure": "a calculated one from the Alexandria database"}, "values": {"unscreened_plasma_energy_of_free_electrons_eV": 3.91, "least_unscreened_plasma_energy_over_polarisations_eV": 1.08, "polarisation_of_plasmon_and_onset": "across c", "lowest_plasmon_eV": 1.63, "interband_onset_eV": null, "width_of_clear_window_above_plasmon_eV": 0.72, "reflectance_percent": {"450 nm": 46, "550 nm": 31, "633 nm": 22, "650 nm": 20}, "permittivity_at_633_nm": {"ε1": 8.4, "ε2": 1.4}, "dip_in_reflectance": {"wavelength_nm": 720, "reflectance_percent": 14}, "interband_ε2": {"0.5 eV": 10, "0.75 eV": 11, "1 eV": 3.8, "1.25 eV": 2.4, "1.5 eV": 1.5, "2 eV": 1.3, "3 eV": 20, "5 eV": 6.9}, "colour_CIELAB": {"L*": 62, "a*": -3, "b*": -18, "C*": 19}, "sunlight_absorbed_by_an_opaque_piece_percent": 56, "daylight_through_a_10_nm_film_percent": 60, "width_of_hyperbolic_range_eV": 0.71, "absorption_of_a_small_sphere_in_water_um2_per_um3": {"400 to 700 nm": 4.6, "700 to 1350 nm": 15}, "mean_interband_ε2_from_800_to_2500_nm": 5.6}, "ground_state": {"method": "r²SCAN", "program": "dft", "energy_above_hull_meV_per_atom": 35, "magnetic_order": "none"}, "notes_on_the_results": {"notes": ["The free electrons' plasma energy is 3.91 eV (4.7 across c and 1.1 along c). The plasmon is given for light polarised across c, where the crystal conducts best. With the transitions between bands, the lowest plasmon lies at 1.63 eV, where that polarisation's ε₁ rises through zero and ε₂, with the free electrons' part, is 1.3. By axis, the lowest plasmons are: 1.63 eV across c and none under 8 eV (a zero at 0.23 eV is too damped) along c.", "Up to 8 eV, the mean ε₂ of the transitions between bands has local peaks of 20 at 3.0 eV and 5.2 at 6.3 eV. For light polarised across c, the ε₂ of the transitions between bands is already over 1 at 0.3 eV, the lowest energy that is looked at, so no onset is given. But it falls under 1 higher up. Counting only energies below 5 eV, it stays there longest from 1.58 eV, and that stretch ends at 2.35 eV. It stays under 1 from the plasmon up to 2.35 eV, which is a clear window of 0.72 eV.", "At 633 nm, by axis, ε is 5.1 + 0.65i across c and 15 + 3.0i along c. Depending on the polarisation, it reflects 15% across c and 36% along c, a contrast of 21 points.", "Between 0.5 and 5 eV, a small sphere of it in water absorbs with its most prominent peak at 1.47 eV, where its cross-section for each volume is 46 μm² per μm³ and ε is −3.1 + 2.2i for the polarisation that absorbs most. By 5 eV that cross-section has risen further, to 73. The sphere's plasmon needs ε₁ near −3.5 and a small ε₂.", "From 0.82 eV to 1.53 eV the crystal is hyperbolic: ε₁ is negative for one polarisation and positive for another, and in both larger in size than ε₂. The loss matters least at 0.96 eV, where ε is −20 + 7.7i across c and 8.2 + 2.4i along c. Its lower end is set by the positive ε₁, and just beyond it ε is 5.7 + 5.9i along c. Its upper end is set by the negative ε₁, and just beyond it ε is −1.7 + 1.8i across c. The next widest such range is from 0.32 to 0.62 eV."]}, "run_times": {"this_property": ["r²SCAN single point with independent-particle optics (8 atoms, 384 k-points, 192-point k-mesh for the optics, 113 bands, k·p interpolation between the k-points): 46 s on 4 vCPUs (AMD EPYC)."]}}